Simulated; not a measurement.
{"material": "ZrNi₂Ga on Si(001)", "family": "metallic compounds on silicon and germanium", "design": {"semiconductor": "Si", "face": "(001)", "contact": "ZrNi2Ga"}, "name": "ZrNi₂Ga on Si(001)", "semiconductor": "Si", "semiconductor_face": "(001)", "contact": "ZrNi2Ga", "contact_structure": "relaxed from COD 1522464", "contact_space_group": "Fm-3m", "spin": "none, so any magnetic order is left out", "terminating_element": null, "segregated_element": null, "method": "Periodic cells of alternating semiconductor and contact, each with two interfaces and its own orientation of the contact, which takes the strain. The learned potential PET-MAD chose each cell's endings and arrangement. Our DFT code then relaxed all but the semiconductor's middle in r²SCAN (PAW, 480 eV). A barrier joins r²SCAN's Fermi level to the bulk's HSE06 band edges through the electrostatic potential in that middle, with spin–orbit coupling in the valence edge. It and the interface energy are means of the cell's two interfaces. The interface energy is against the bulk semiconductor and the strained contact, whose strain energy is the learned potential's, at the chemical potentials given, which are in the middle of any range that is left free, and against the pure element for any added atoms. That with no reservoir has each cell at the potentials that favour it least, of those that the two crystals allow. A relaxation has settled once its forces are under 0.12 eV/Å and the next step promises under 0.03 eV, or once they are under 0.35 eV/Å and two steps have gained under 0.03 eV.", "check_against_measurements": {"summary": "This method failed its comparison with measurements on such contacts. Against published barriers of 12 compound contacts on Si and Ge, half of them sputtered nitrides and most with one reading, it was 0.30 eV off (root mean square). The difference between two contacts was 0.36 eV off, which is worse than the 0.26 eV of predicting none, and had the right sign in only 7 of 18 pairs that differ by 0.2 eV or more. Three of the nitrides, including the worst miss, had an amorphous layer at the interface, which the calculation lacks, but it fails without them too. SiGe and interface energies are unchecked. So these values are this method's, and aren't known to be a real contact's.", "properties": {}}, "notes": ["every interface is clean and at 0 K; the search lets the outer 3 to 4 Å of each crystal mix, which for a reactive metal can take up most or all of the contact, as that may be only 11 Å thick", "the search is short and can miss the lowest arrangement, and the barriers have no image lowering or band bending", "the k-mesh is shifted to leave out the zone's centre, so states at a band's very edge aren't sampled; a negative barrier means that the Fermi level lies in the band, and its size is rough", "VASP supplied the band edges' small steps from the k-mesh to the true extrema, and the spin–orbit shift"], "caution": "Some of these results are doubtful; see the notes after them.", "electron_barrier_eV": 0.41, "hole_barrier_eV": 0.71, "hse06_band_gap_eV": 1.12, "interface_energy_J_per_m2": 0.22, "interface_energy_with_no_reservoir_J_per_m2": 0.85, "values_are": "means over the cells", "cells_without_a_result": 0, "barrier_standard_error_eV": 0.14, "barrier_standard_error_is": "from the 0.14 eV by which such a contact's cells usually scatter", "chemical_potentials_against_the_elements_eV": {"Si": 0.0, "Zr": -0.72, "Ni": -0.36, "Ga": -0.72}, "cells": [{"contact_face": "(100)", "contact_strains_percent": [0.3, 0.3], "area_angstrom2": 74.0, "formula": "Ga16Ni42Si85Zr18", "electron_barrier_eV": 0.41, "hole_barrier_eV": 0.71, "interface_energy_J_per_m2": 0.22, "rough_electron_barriers_at_the_semiconductors_upper_and_lower_faces_from_the_field_in_its_middle_eV": [0.29, 0.53], "depth_of_the_deepest_atom_whose_bonding_differs_from_the_bulks_angstrom": 4.2, "k_mesh": [4, 4, 1], "largest_force_eV_per_angstrom": 0.07, "relaxation_settled": true, "thickest_mixed_layer_angstrom": 2.4, "contact_atoms": 76, "contact_atoms_over_3.6_angstrom_from_the_semiconductors": 41, "structure_from_the_learned_potential": {"lattice_angstrom": [[3.846, 7.693, 0.0], [-7.693, 3.846, 0.0], [-4.289, -0.103, 36.195]], "species": ["Ni", "Ni", "Ni", "Ni", "Ni", "Ni", "Ni", "Ni", "Ga", "Ga", "Ga", "Ga", "Zr", "Zr", "Zr", "Zr", "Ni", "Ni", "Si", "Ni", "Si", "Ni", "Ni", "Zr", "Ni", "Si", "Si", "Ni", "Si", "Si", "Si", "Si", "Si", "Ni", "Si", "Ni", "Si", "Si", "Si", "Si", "Si", "Si", "Si", "Si", "Si", "Si", "Si", "Si", "Si", "Si", "Si", "Si", "Si", "Si", "Si", "Si", "Si", "Si", "Si", "Si", "Si", "Si", "Si", "Si", "Si", "Si", "Si", "Si", "Si", "Si", "Si", "Si", "Si", "Si", "Si", "Si", "Si", "Si", "Si", "Si", "Si", "Si", "Si", "Si", "Si", "Si", "Si", "Si", "Si", "Si", "Si", "Si", "Si", "Si", "Si", "Si", "Si", "Si", "Si", "Si", "Si", "Si", "Si", "Si", "Si", "Si", "Zr", "Ni", "Ni", "Si", "Ni", "Si", "Si", "Si", "Si", "Ni", "Ni", "Ni", "Ni", "Ni", "Ni", "Zr", "Zr", "Zr", "Zr", "Ga", "Ga", "Ga", "Ga", "Ni", "Ni", "Ni", "Ni", "Ni", "Ni", "Ni", "Ni", "Ga", "Ga", "Ga", "Ga", "Zr", "Zr", "Zr", "Zr", "Ni", "Ni", "Ni", "Ni", "Ni", "Ni", "Ni", "Ni", "Ga", "Ga", "Ga", "Ga", "Zr", "Zr", "Zr", "Zr"], "cartesian_positions_angstrom": [[-2.503, 8.852, -15.822], [-3.581, 2.2, -15.885], [-0.537, 3.028, -15.786], [-7.303, 4.077, -15.791], [-5.468, 7.856, -15.708], [-4.532, 5.088, -15.624], [1.494, 6.716, -15.427], [-1.574, 6.045, -15.485], [-5.394, 3.171, -14.516], [0.217, 5.006, -14.229], [-3.527, 6.871, -14.274], [-1.477, 1.005, -14.26], [-2.474, 3.782, -14.146], [-0.544, 8.116, -14.153], [-4.192, 9.712, -13.988], [-6.487, 6.008, -13.962], [1.343, 6.756, -12.714], [-4.296, 5.069, -12.625], [1.434, 4.405, -12.144], [-2.36, 1.69, -12.115], [-5.947, 3.603, -12.111], [-4.091, 7.626, -12.012], [-0.357, 0.379, -12.027], [-1.765, 6.113, -12.017], [-0.621, 3.627, -11.771], [-2.254, 8.961, -11.527], [-2.966, 3.721, -11.417], [-6.168, 5.979, -11.274], [-0.02, 7.931, -11.351], [3.027, 6.066, -11.165], [-3.999, 6.021, -10.357], [-0.423, 1.876, -10.318], [0.181, 5.662, -10.247], [1.851, 7.753, -9.996], [-3.624, 2.081, -9.87], [-3.621, 8.532, -9.76], [-1.943, 5.786, -8.993], [-5.899, 5.77, -8.947], [2.138, 5.682, -8.872], [-1.903, 9.64, -8.879], [-1.792, 1.963, -8.482], [-1.94, 7.685, -7.566], [-5.804, 3.88, -7.551], [-5.764, 7.621, -7.502], [1.955, 7.599, -7.424], [-1.93, 4.0, -7.425], [-0.022, 7.671, -6.138], [-3.888, 3.866, -6.135], [-3.837, 7.68, -6.136], [-7.656, 3.834, -6.104], [0.009, 3.875, -6.111], [0.0, 9.616, -4.76], [-3.846, 5.77, -4.76], [-3.846, 9.616, -4.76], [0.0, 1.923, -4.76], [0.0, 5.77, -4.76], [1.923, 5.77, -3.4], [-1.923, 1.923, -3.4], [-1.923, 5.77, -3.4], [-1.923, 9.616, -3.4], [-5.77, 5.77, -3.4], [1.923, 7.693, -2.04], [-1.923, 3.846, -2.04], [-1.923, 7.693, -2.04], [-5.77, 3.846, -2.04], [-5.77, 7.693, -2.04], [-3.846, 7.693, -0.68], [-7.693, 3.846, -0.68], [0.0, 3.846, -0.68], [0.0, 7.693, -0.68], [-3.846, 3.846, -0.68], [-3.846, 9.616, 0.68], [0.0, 1.923, 0.68], [0.0, 5.77, 0.68], [0.0, 9.616, 0.68], [-3.846, 5.77, 0.68], [-1.923, 5.77, 2.04], [-1.923, 9.616, 2.04], [-5.77, 5.77, 2.04], [1.923, 5.77, 2.04], [-1.923, 1.923, 2.04], [-1.923, 7.693, 3.4], [-5.77, 3.846, 3.4], [-5.77, 7.693, 3.4], [1.923, 7.693, 3.4], [-1.923, 3.846, 3.4], [0.0, 3.846, 4.76], [0.0, 7.693, 4.76], [-3.846, 3.846, 4.76], [-3.846, 7.693, 4.76], [-3.846, 11.539, 4.76], [0.102, 5.764, 6.104], [-0.097, 9.636, 6.084], [-3.868, 5.77, 6.153], [-3.866, 9.62, 6.147], [0.007, 1.898, 6.13], [-1.829, 5.869, 7.372], [-2.001, 1.898, 7.33], [1.947, 5.796, 7.582], [-1.972, 9.631, 7.537], [-5.818, 5.702, 7.59], [-1.827, 3.837, 8.579], [1.255, 7.926, 8.86], [-1.232, 7.706, 8.826], [1.905, 3.839, 8.993], [-5.676, 3.787, 9.09], [-3.717, 5.62, 9.392], [2.334, 6.202, 9.853], [-2.512, 9.364, 9.845], [-0.18, 3.094, 10.025], [-1.386, 1.171, 10.64], [0.147, 6.431, 10.694], [-2.884, 3.095, 10.703], [-4.194, 8.018, 10.793], [-3.596, 11.076, 10.852], [-6.437, 5.444, 10.885], [-1.42, 4.799, 10.922], [-2.061, 7.133, 10.878], [-0.058, 8.726, 10.826], [1.201, 4.465, 11.214], [-5.045, 3.385, 11.279], [-3.892, 5.363, 12.614], [1.888, 7.012, 12.764], [-2.202, 9.009, 12.779], [-0.357, 2.995, 12.858], [-1.152, 6.161, 13.043], [-6.779, 4.194, 13.131], [-3.162, 2.02, 13.031], [-5.063, 8.009, 13.204], [0.624, 5.015, 14.295], [-4.744, 3.474, 14.169], [-0.207, 7.911, 14.504], [-2.165, 4.234, 14.3], [-5.914, 6.071, 14.505], [-1.057, 1.081, 14.562], [-4.009, 9.925, 14.528], [-3.061, 7.111, 14.544], [-0.17, 3.104, 15.899], [-3.981, 5.108, 15.885], [1.71, 6.974, 15.875], [-2.043, 8.9, 15.933], [-5.048, 8.061, 16.031], [-1.124, 5.983, 16.019], [-6.785, 4.064, 16.042], [-3.072, 2.279, 15.882], [0.648, 4.859, 17.585], [-3.183, 6.939, 17.366], [-1.228, 1.219, 17.302], [-4.964, 2.926, 17.637], [-3.781, 9.804, 17.538], [-0.077, 8.041, 17.377], [-5.804, 6.04, 17.389], [-1.988, 4.002, 17.558], [-6.807, 4.017, 19.047], [-2.971, 2.064, 19.003], [-4.929, 7.806, 19.023], [-1.086, 5.866, 19.074], [-3.973, 4.994, 18.983], [-0.091, 2.926, 18.982], [-2.066, 8.662, 19.018], [1.81, 6.885, 18.799]]}, "structure_relaxed_in_r2scan": {"lattice_angstrom": [[3.846, 7.693, 0.0], [-7.693, 3.846, 0.0], [-4.306, -0.031, 36.132]], "species": ["Ni", "Ni", "Ni", "Ni", "Ni", "Ni", "Ni", "Ni", "Ga", "Ga", "Ga", "Ga", "Zr", "Zr", "Zr", "Zr", "Ni", "Ni", "Si", "Ni", "Si", "Ni", "Ni", "Zr", "Ni", "Si", "Si", "Ni", "Si", "Si", "Si", "Si", "Si", "Ni", "Si", "Ni", "Si", "Si", "Si", "Si", "Si", "Si", "Si", "Si", "Si", "Si", "Si", "Si", "Si", "Si", "Si", "Si", "Si", "Si", "Si", "Si", "Si", "Si", "Si", "Si", "Si", "Si", "Si", "Si", "Si", "Si", "Si", "Si", "Si", "Si", "Si", "Si", "Si", "Si", "Si", "Si", "Si", "Si", "Si", "Si", "Si", "Si", "Si", "Si", "Si", "Si", "Si", "Si", "Si", "Si", "Si", "Si", "Si", "Si", "Si", "Si", "Si", "Si", "Si", "Si", "Si", "Si", "Si", "Si", "Si", "Si", "Zr", "Ni", "Ni", "Si", "Ni", "Si", "Si", "Si", "Si", "Ni", "Ni", "Ni", "Ni", "Ni", "Ni", "Zr", "Zr", "Zr", "Zr", "Ga", "Ga", "Ga", "Ga", "Ni", "Ni", "Ni", "Ni", "Ni", "Ni", "Ni", "Ni", "Ga", "Ga", "Ga", "Ga", "Zr", "Zr", "Zr", "Zr", "Ni", "Ni", "Ni", "Ni", "Ni", "Ni", "Ni", "Ni", "Ga", "Ga", "Ga", "Ga", "Zr", "Zr", "Zr", "Zr"], "cartesian_positions_angstrom": [[-2.485, 8.829, -15.848], [-3.486, 2.153, -15.847], [-0.615, 2.926, -15.759], [-7.306, 4.04, -15.802], [-5.478, 7.84, -15.602], [-4.522, 5.119, -15.678], [1.462, 6.713, -15.449], [-1.596, 6.095, -15.46], [-5.353, 3.197, -14.517], [0.183, 5.018, -14.209], [-3.54, 6.85, -14.256], [-1.508, 0.987, -14.289], [-2.467, 3.797, -14.106], [-0.604, 8.158, -14.092], [-4.136, 9.74, -13.973], [-6.504, 5.98, -13.948], [1.355, 6.754, -12.742], [-4.292, 5.066, -12.546], [1.43, 4.422, -12.173], [-2.352, 1.678, -12.122], [-5.942, 3.565, -12.16], [-4.099, 7.66, -12.028], [-0.348, 0.415, -12.018], [-1.789, 6.124, -11.969], [-0.62, 3.63, -11.751], [-2.233, 8.975, -11.493], [-2.958, 3.706, -11.384], [-6.179, 6.01, -11.297], [0.006, 7.902, -11.322], [3.015, 6.098, -11.173], [-4.037, 6.073, -10.345], [-0.385, 1.882, -10.276], [0.154, 5.613, -10.235], [1.853, 7.756, -9.943], [-3.636, 2.083, -9.861], [-3.629, 8.557, -9.785], [-1.98, 5.785, -8.98], [-5.922, 5.764, -8.938], [2.125, 5.662, -8.884], [-1.912, 9.629, -8.866], [-1.802, 1.964, -8.474], [-1.928, 7.678, -7.543], [-5.804, 3.868, -7.544], [-5.778, 7.625, -7.492], [1.95, 7.59, -7.432], [-1.936, 3.993, -7.412], [-0.014, 7.671, -6.136], [-3.894, 3.864, -6.128], [-3.84, 7.68, -6.138], [-7.666, 3.831, -6.11], [0.008, 3.877, -6.103], [0.0, 9.616, -4.76], [-3.846, 5.77, -4.76], [-3.846, 9.616, -4.76], [0.0, 1.923, -4.76], [0.0, 5.77, -4.76], [1.923, 5.77, -3.4], [-1.923, 1.923, -3.4], [-1.923, 5.77, -3.4], [-1.923, 9.616, -3.4], [-5.77, 5.77, -3.4], [1.923, 7.693, -2.04], [-1.923, 3.846, -2.04], [-1.923, 7.693, -2.04], [-5.77, 3.846, -2.04], [-5.77, 7.693, -2.04], [-3.846, 7.693, -0.68], [-7.693, 3.846, -0.68], [0.0, 3.846, -0.68], [0.0, 7.693, -0.68], [-3.846, 3.846, -0.68], [-3.846, 9.616, 0.68], [0.0, 1.923, 0.68], [0.0, 5.77, 0.68], [0.0, 9.616, 0.68], [-3.846, 5.77, 0.68], [-1.923, 5.77, 2.04], [-1.923, 9.616, 2.04], [-5.77, 5.77, 2.04], [1.923, 5.77, 2.04], [-1.923, 1.923, 2.04], [-1.923, 7.693, 3.4], [-5.77, 3.846, 3.4], [-5.77, 7.693, 3.4], [1.923, 7.693, 3.4], [-1.923, 3.846, 3.4], [0.0, 3.846, 4.76], [0.0, 7.693, 4.76], [-3.846, 3.846, 4.76], [-3.846, 7.693, 4.76], [-3.846, 11.539, 4.76], [0.11, 5.765, 6.106], [-0.108, 9.627, 6.07], [-3.872, 5.772, 6.152], [-3.864, 9.627, 6.14], [-0.004, 1.896, 6.118], [-1.824, 5.889, 7.37], [-2.011, 1.868, 7.299], [1.961, 5.815, 7.57], [-1.976, 9.663, 7.53], [-5.832, 5.736, 7.597], [-1.84, 3.804, 8.537], [1.248, 7.927, 8.873], [-1.21, 7.732, 8.818], [1.942, 3.873, 8.958], [-5.676, 3.788, 9.072], [-3.718, 5.631, 9.372], [2.296, 6.196, 9.86], [-2.48, 9.374, 9.842], [-0.23, 3.112, 10.017], [-1.405, 1.183, 10.676], [0.098, 6.347, 10.71], [-2.92, 3.094, 10.602], [-4.17, 8.051, 10.766], [-3.607, 11.085, 10.808], [-6.476, 5.455, 10.809], [-1.469, 4.762, 11.091], [-2.058, 7.123, 10.849], [-0.042, 8.717, 10.807], [1.241, 4.381, 11.124], [-5.036, 3.456, 11.232], [-3.918, 5.433, 12.576], [1.853, 7.02, 12.723], [-2.158, 9.04, 12.751], [-0.258, 3.004, 12.882], [-1.095, 6.172, 13.078], [-6.772, 4.173, 13.088], [-3.075, 2.03, 12.995], [-5.094, 8.048, 13.175], [0.692, 5.057, 14.466], [-4.687, 3.48, 14.084], [-0.2, 7.97, 14.483], [-2.168, 4.233, 14.197], [-5.872, 6.06, 14.491], [-1.039, 1.075, 14.536], [-4.039, 9.915, 14.501], [-3.028, 7.162, 14.457], [-0.16, 3.118, 15.896], [-3.976, 5.087, 15.863], [1.724, 6.975, 15.87], [-2.033, 8.936, 15.895], [-4.977, 8.016, 16.018], [-1.173, 6.035, 15.973], [-6.768, 4.081, 15.968], [-3.05, 2.283, 15.867], [0.673, 4.992, 17.428], [-3.178, 6.833, 17.444], [-1.162, 1.234, 17.332], [-4.968, 2.985, 17.563], [-3.815, 9.88, 17.453], [-0.056, 8.012, 17.363], [-5.822, 5.998, 17.408], [-2.046, 4.075, 17.475], [-6.831, 4.102, 18.992], [-2.985, 2.114, 18.952], [-4.914, 7.826, 18.996], [-1.106, 5.909, 19.019], [-3.996, 4.961, 19.003], [-0.122, 3.051, 18.927], [-2.065, 8.69, 18.912], [1.831, 6.927, 18.788]]}}], "notes_on_the_results": {"notes": ["in its cell the two crystals have mixed, so the interface isn't abrupt: the barrier there is that of the mixed layer found, and not of the contact's own crystal and face, and the interface energy includes the heat of that reaction, as far as this thin cell and short search let it go", "the search could add or remove atoms at the chemical potentials given, as if from a reservoir, and the interface energy includes what that gained; had the two crystals been their only source, with pure elements left over, the same cells would give 0.85 J/m², or less if those elements reacted in turn"]}, "run_times": ["structure search with the learned potential PET-MAD (161 atoms): 509 s on 16 vCPUs (AMD EPYC).", "r²SCAN relaxation in our DFT code (161 atoms): 271 s on 16 vCPUs (AMD EPYC).", "r²SCAN single point in our DFT code (161 atoms): 2,062 s on 16 vCPUs (AMD EPYC)."]}